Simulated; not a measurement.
{"formula": "SrNp2F12", "space_group": "I4/mcm", "property": "a calculation that gave no result", "of": {"calculation": "the phonons' Boltzmann equation", "settings": {"functional": "r2SCAN", "temperature": 300, "grain": 100}}, "method": {"name": "the phonons' Boltzmann equation, for the crystal as relaxed in r²SCAN", "program": "dft"}, "notes": ["The remaining notes are on the crystal's structure and ground state.", "A partly filled 5f shell has several states in r²SCAN, and a calculation can end in one that is up to 0.1 eV per atom above the lowest, with another gap and another ranking of the magnetic orders.", "The ground state's moments on neptunium are the spins alone, without the orbital moments that spin–orbit coupling brings. The real moments on neptunium, and their order, may be quite different, or they may vanish.", "r²SCAN puts the filled 5f levels of neptunium too high and the empty ones too low, so the real gap may be much wider than r²SCAN's, as it was by 1.5 to 2 eV in our tests of three dioxides.", "With spin–orbit coupling a gap in r²SCAN is usually too narrow, so it needn't be nearer the real one than the gap without.", "r²SCAN can choose the wrong magnetic order, or give one to a crystal that really has none."], "caution": "The crystal's structure or ground state is in some doubt; see the notes after the results.", "structure": {"cell": {"a": 9.197, "c": 11.484}, "sites": [["Sr", "4a", 0, 0, 0.25], ["Np", "8h", 0.1488, 0.6488, 0], ["F", "8g", 0, 0.5, 0.1046], ["F", "8h", 0.3091, 0.8091, 0], ["F", "32m", 0.0596, 0.2139, 0.3744]], "relaxed_in": "r²SCAN", "starting_structure": "a guess, made by putting other elements into another crystal's structure, and relaxing or resizing it with learned potentials"}, "ground_state": {"method": "r²SCAN", "program": "dft", "energy_above_hull_meV_per_atom": 2, "magnetic_order": "antiferromagnetic", "kind_of_order_is_decided_in_this_method": false}, "notes_on_the_results": {"notes": ["The conductivity isn't settled, since in 2 of the first 2 pairs of displaced supercells the electrons settled with other magnetic moments than the crystal's at rest.", "The remaining notes are on the crystal's structure and ground state.", "The magnetic order is undecided, since the lowest states are too close to rank with confidence.", "The gap depends on the order: in r²SCAN and on the same k-points, another state, with a net moment of 2.0 μB per formula unit, has a gap that is 0.12 eV narrower."]}, "run_times": {"this_calculation": ["Drawing of randomly displaced supercells: 2 s on 4 vCPUs (AMD EPYC).", "r²SCAN single point, 3 runs (4 k-points, spin-polarised): from 11 min (90 atoms) to 20 min (150 atoms) on 16 vCPUs, summing to 49 min.", "r²SCAN single point (150 atoms, 4 k-points, spin-polarised): 23 min on 32 vCPUs (Intel Xeon).", "Together these used 25 vCPU-hours."]}}